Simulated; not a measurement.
{"formula": "Na2CuAlF7", "space_group": "Imma", "property": "magnetic ordering temperature, exchange couplings and magnons", "method": {"name": "r²SCAN+U (U = 3 eV on Cu) fit to collinear orders' energies, with a classical Monte Carlo", "program": "The DFT code and UppASD 6.0.2", "known_error": "Our tests had too few crystals with such spins to give its error."}, "notes": ["These values belong to the calculated collinear order, which may well not be the real one, and another order would have others.", "The couplings are from the energies of collinear orders, with the relaxed crystal held. 14 runs were made, in cells of up to 44 atoms. The k-meshes have 24 to 45 points.", "The Curie–Weiss temperature is much rougher than an ordering temperature, and can have the wrong sign where couplings compete.", "With the same couplings, quantum spins S would have mean-field and Curie–Weiss temperatures (S + 1)/S times as large as these classical ones.", "With a U the couplings and magnons may still be too strong. Classical spins order too low, which can hide that in the temperature.", "The remaining notes are on the crystal's structure and ground state.", "In our tests on five chlorides and bromides, the gap in r²SCAN with a U was up to 1.5 eV too narrow. We have tested no fluoride, whose gap may be several eV too narrow.", "r²SCAN+U can choose the wrong magnetic order, or give one to a crystal that really has none."], "caution": "Some of these results are doubtful; see the notes after them.", "structure": {"cell": {"a": 6.891, "b": 10.179, "c": 7.429}, "sites": [["Na", "4a", 0, 0, 0], ["Na", "4c", 0.25, 0.25, 0.25], ["Cu", "4d", 0.25, 0.25, 0.75], ["Al", "4b", 0, 0, 0.5], ["F", "4e", 0, 0.25, 0.8563], ["F", "8h", 0, 0.0798, 0.2773], ["F", "16j", 0.1906, 0.1124, 0.5588]], "relaxed_in": "r²SCAN+U (U = 3 eV on Cu)", "starting_structure": "a calculated one from the Open Quantum Materials Database"}, "values": {"neel_temperature_K": null}, "ground_state": {"method": "r²SCAN+U", "program": "dft", "energy_above_hull_meV_per_atom": 13, "magnetic_order": "antiferromagnetic"}, "notes_on_the_results": {"notes": ["Without a U, this fit gave KCuF₃ five times its measured temperature, so with spins on Cu none of the figures below is given as a value.", "They are fitted to E = −Σ J e·e over pairs of unit vectors, so a positive J favours parallel spins. There are 6 couplings, out to 7.4 Å, which take in those of longer bonds. Of the couplings, 2 are too small to tell from none, and taken as none. The fit misses the energies by 0.00 meV per spin, where those energies span 12 meV per spin. The spins are Cu 1.0 μB, by the orders' net moments.", "The chief couplings in meV, each with the first atom's number of such neighbours and how their spins lie: Cu–Cu −5.77 (2 at 3.45 Å, opposed), −0.01 (4 at 6.30 Å, opposed), +0.05 (2 at 6.89 Å, parallel), 0.00 (4 at 7.18 Å, parallel).", "All of one atom's couplings add up to: Cu +11.7 meV. In such a sum each counts as positive where it favours this order. In the model, parallel spins lie 12 meV per spin above this order, with the structure held.", "In the model this order is stable against every small turn, so no spiral, canting or other order lies lower.", "In a classical Monte Carlo (UppASD) it orders at 3.2 K, against 45 K in mean field. Its couplings of over a twentieth of the strongest join the spins only into chains. The Monte Carlo's figure then rests on what little holds the order together, and on the shape of the sample that was simulated, so it isn't given as a value. Whether and where the real crystal orders would also depend on quantum fluctuations and on the anisotropy, which is left out. The Curie–Weiss temperature is −44 K for these classical spins.", "Magnons, by UppASD's linear spin-wave theory without anisotropy: their band is 24 meV wide, and long waves travel at 12 km/s in the fastest direction and 0.59 in the slowest."]}, "run_times": {"this_property": ["r²SCAN+U single point, 2 runs (22 atoms, 45 k-points, spin-polarised): 30 to 42 s each on 4 vCPUs (Intel Xeon).", "r²SCAN+U single point, 12 runs (44 atoms, 24 k-points, spin-polarised): 9 to 51 s each on 16 vCPUs, summing to 4.8 min.", "UppASD, classical Heisenberg Monte Carlo temperature scan with the model's ground state and spin waves (2 spins and 12 couplings per cell, supercells of some thousands of spins): 28 s on 16 vCPUs (AMD EPYC).", "Together these used 89 vCPU-minutes."]}}